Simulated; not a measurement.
{"formula": "CaAg2TeSe4", "space_group": "Imma", "property": "band gap", "method": {"name": "HSE06, without phonons or spin–orbit coupling, but for the values that name the coupling", "program": "dft", "known_error": "In our tests HSE06 closed several narrow gaps, of up to 0.3 eV, and an optical one of 0.75 eV. A zero can also be false where the real crystal has a lower symmetry."}, "notes": ["The calculation keeps the crystal's symmetry, so it could miss a gap that needs orbitals or charges to order, or atoms to pair.", "The remaining notes are on the crystal's structure and ground state.", "r²SCAN puts Cu's and Ag's filled d levels too high, so such a compound's gap is typically 0.6 to 1.1 eV too narrow, and can close."], "values": {"band_gap_eV": 0.0, "band_gap_with_spin_orbit_eV": 0.0}, "structure": {"cell": {"a": 8.058, "b": 8.152, "c": 11.643}, "sites": [["Ag", "4a", 0, 0, 0], ["Ag", "4c", 0.25, 0.25, 0.25], ["Ca", "4b", 0, 0, 0.5], ["Te", "4d", 0.25, 0.25, 0.75], ["Se", "8h", 0, 0.004, 0.2482], ["Se", "8i", 0.2411, 0.25, 0.994]], "relaxed_in": "r²SCAN", "starting_structure": "a calculated one from the Alexandria database"}, "ground_state": {"method": "r²SCAN", "program": "dft", "energy_above_hull_meV_per_atom": 78, "band_gap_eV": 0.0, "band_gap_with_spin_orbit_eV": 0.0, "magnetic_order": "none"}, "notes_on_the_results": {"notes": ["The valence and conduction bands overlap, by at least 0.32 eV.", "When HSE06 is made self-consistent with spin–orbit coupling, any gap is still under 0.05 eV."]}, "run_times": {"this_property": ["HSE06 single point with band energies (16 atoms, 48 k-points, bands at 11 k-points): 2.0 min on 16 vCPUs (Intel Xeon).", "HSE06 single point (16 atoms, 48 k-points): 51 s on 16 vCPUs (Intel Xeon).", "HSE06+SOC single point with band energies (16 atoms, 48 k-points, bands at 2 k-points): 24 min on 16 vCPUs (Intel Xeon).", "Together these used 7.1 vCPU-hours."]}}